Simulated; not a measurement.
{"formula": "Ag3IO6", "space_group": "C2/m", "property": "orbital make-up of the electronic states", "method": {"name": "r²SCAN, with Löwdin's projections of the states", "program": "our DFT code", "known_error": "In our tests on 61 crystals, our DFT code and VASP agreed within 0.05 eV on a centre and 1 point on a share nine times in ten, but another choice of orbitals often changes a share by 10 to 60% of itself, and typically moves a centre by 0.1 eV, or by 0.3 for an early metal's d and 0.7 for a metal's p."}, "notes": ["Our DFT code projects the states on free atoms' orbitals, made orthogonal by Löwdin's method, and our own script averages over energy, so counts and shares are approximate.", "A shell's centre is the mean energy of the middle 80% of its filled states, over all its element's atoms, and its marks are the means around their 10% and 90% points. Its count includes its share of the bonds, so a formally empty shell has one too.", "What a shell has below the lowest energy that is counted, as in the 2s bands of N, O and F, is left out, so its count can be short.", "Energies are from the valence-band top, and states are counted down to −12 eV. A shell may have gaps between its marks, so its centre is a mean and needn't be a level. Weight in a distant band can pull a mark far out, and the centre too.", "The shares of the highest filled and the lowest empty state are means over any states that are degenerate with them. Those within 0.3 eV can differ, since a flatter band nearby can outweigh that state.", "The rest of the states lies in shells that aren't named, such as most elements' outer s, or in no orbital, as between the atoms. Most metals' empty p shells aren't projected on, so their neighbours' counts and shares take in part of that weight.", "These states are calculated without spin–orbit coupling, which would split I 5p.", "The remaining notes are on the crystal's structure and ground state.", "r²SCAN puts Cu's and Ag's filled d levels too high, so such a compound's gap is typically 0.8 to 1.5 eV too narrow, and can close."], "values": {"filled_shells": {"Ag 4d": {"electrons_per_atom": 9.6, "centre_eV": -2.44, "lower_mark_eV": -5.1, "upper_mark_eV": -0.6}, "I 5p": {"electrons_per_atom": 1.5, "centre_eV": -7.02, "lower_mark_eV": -8.0, "upper_mark_eV": -3.3}, "O 2p": {"electrons_per_atom": 4.9, "centre_eV": -3.41, "lower_mark_eV": -6.9, "upper_mark_eV": -0.7}}, "shares_within_0.3_eV_of_the_valence_band_top_percent": {"O 2p": 52, "Ag 4d": 46, "the rest": 2}, "shares_within_0.3_eV_of_the_conduction_band_bottom_percent": {"O 2p": 55, "Ag 4d": 38, "I 5p": 1, "the rest": 5}, "shares_of_the_highest_filled_state_percent": {"O 2p": 62, "Ag 4d": 37, "the rest": 1}, "shares_of_the_lowest_empty_state_percent": {"O 2p": 51, "Ag 4d": 41, "I 5p": 1, "the rest": 6}}, "structure": {"cell": {"a": 10.651, "b": 5.346, "c": 4.942, "beta": 111.27}, "sites": [["Ag", "2a", 0, 0, 0], ["Ag", "4i", 0.2281, 0, 0.7165], ["I", "2d", 0, 0.5, 0.5], ["O", "4i", 0.3385, 0, 0.1882], ["O", "8j", 0.0813, 0.2477, 0.3358]], "relaxed_in": "r²SCAN", "starting_structure": "a calculated one from the Alexandria database"}, "ground_state": {"method": "r²SCAN", "program": "our DFT code", "energy_above_hull_meV_per_atom": 53, "magnetic_order": "none"}, "run_times": {"this_property": ["Our DFT code, r²SCAN single point with density of states (10 atoms, 252 k-points, 12×12×12 k-mesh for the density of states): 33 s on 16 vCPUs (Intel Xeon)."]}}